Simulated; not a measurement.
{"formula": "Lu2Ti4O11", "space_group": "C2/c", "property": "quasiparticle band gap", "method": {"name": "G₀W₀ from r²SCAN with the DFT code's correction for the incomplete basis and the self-energy's off-diagonal terms, without phonons or spin–orbit coupling, but for the values that name the coupling", "program": "The DFT code, with the basis correction and the off-diagonal terms from", "known_error": "In our tests on 28 compounds of Ti, V or Cr, G₀W₀ from r²SCAN with the basis correction and the self-energy's diagonal alone missed 9 measured band gaps by 0.3 eV on average (by 6% in the median) and by 0.9 at worst, and was too wide in 7 and too narrow in 2. It lay from 0.27 eV below to 2.61 eV above the 19 measured optical gaps, which excitons can lower, and differed from them by 32% in the median. Spin–orbit coupling was included in 24 of those tests. This record also has the off-diagonal terms, which usually narrow the gaps of Lu's oxides. With them, we have no test against measurement on like compounds."}, "notes": ["For the gap with spin–orbit coupling, each band edge is moved as the coupling moves it in r²SCAN.", "r²SCAN puts lutetium's filled 4f level too high, so the change that the coupling makes there may be far too large.", "Excitons absorb light below this gap: by some tens of meV in a covalent semiconductor, by up to several tenths of an eV in an oxide, and by 1 to 4 eV where molecular ions or separate groups, such as NO₂⁻ or VO₄³⁻, hold them.", "Coordinates of k are in the reciprocal axes of the conventional cell."], "values": {"band_gap_eV": 4.91, "gap_type": "indirect, but nearly direct", "valence_top_at": "near k = (0.61, 0.23, 0.28)", "conduction_bottom_at": "zone-boundary point k = (1, 0, 0)", "least_direct_gap_eV": 4.92, "least_direct_gap_at": "zone-boundary point k = (1, 0, 0)", "numerical_error_eV": 0.25, "quasiparticle_weight_at_valence_top": 0.74, "quasiparticle_weight_at_conduction_bottom": 0.74, "gap_between_the_same_states_in_r²SCAN_eV": 3.54, "gap_between_the_same_states_with_bare_exchange_eV": 16.5, "band_gap_with_spin_orbit_eV": 4.87, "least_direct_gap_with_spin_orbit_eV": 4.89}, "structure": {"cell": {"a": 13.235, "b": 4.991, "c": 12.79, "beta": 111.08}, "sites": [["Lu", "8f", 0.1883, -0.0021, 0.1156], ["Ti", "8f", 0.0319, 0.4815, 0.4031], ["Ti", "8f", 0.1118, 0.0161, 0.8236], ["O", "4e", 0, 0.6819, 0.25], ["O", "8f", 0.0427, 0.1607, 0.1681], ["O", "8f", 0.0763, 0.3504, 0.5551], ["O", "8f", 0.1275, 0.2024, 0.9545], ["O", "8f", 0.1641, 0.3103, 0.39], ["O", "8f", 0.2202, 0.1539, 0.7885]], "relaxed_in": "r²SCAN", "starting_structure": "a guess, made by putting other elements into another crystal's structure, and relaxing or resizing it with learned potentials"}, "ground_state": {"method": "r²SCAN", "program": "dft", "energy_above_hull_meV_per_atom": 5, "band_gap_eV": 3.54, "magnetic_order": "none"}, "notes_on_the_results": {"notes": ["Other k-points, in another valley or along a flat band, lie so near an edge in energy that whether the gap is direct is too close to tell. Taken at face value, the valence band is 0.02 eV lower at the zone-boundary point k = (1, 0, 0) than at a point near k = (0.61, 0.23, 0.28), and the conduction band is 0.03 eV higher at a point near k = (0.17, 0.3, −0.17) than at the zone-boundary point k = (1, 0, 0).", "On 16 k-points, with the screening and the empty bands cut off at 100 eV, G₀W₀'s gap is an unconverged 5.10 eV between the two states that form the edges with the basis correction, but before the bands mix. Extrapolating the mesh, from 9 and 16 points, changes that by 0.00 eV. The DFT code's own correction for the incomplete basis, taken from two further runs on that finer mesh, one without it and one with it and with the program's own choice of bands and screening cutoff, changes it by −0.12 eV. The self-energy's off-diagonal terms, which let the bands mix, are from one more run on that mesh, and change the gap by −0.08 eV. An edge lies between the mesh's points, where the correction is interpolated. The numerical error is about ±0.25 eV, mostly from the basis. The basis's share of that error isn't measured for this crystal, but is taken as 40% of the correction, and at least 0.25 eV. That of the mixing isn't estimated, and is left out.", "Where r²SCAN mixes Lu's filled 4f levels into the valence top, the off-diagonal terms can undo part of that and raise the top, though no second code has checked by how much.", "The weights Z, the gaps between the same states and any remark on the bands' order are for the states before they mix.", "The compact d and f levels of Lu and Ti converge very slowly with the basis in GW, so where they form a band edge, the gap rests on the DFT code's correction for that basis, and may be off by a few tenths of an eV. Its accuracy isn't established for Lu and Ti, where the error may be larger.", "The quasiparticle equation is linearised, but for the off-diagonal terms' effect, which is the difference between its roots with and without them. The weights Z are from the runs without the basis correction.", "The DFT code gives the quasiparticle levels and their correction for the basis, and our own scripts extrapolate them in k-points and interpolate them onto a denser mesh of k-points."]}, "run_times": {"this_property": ["G₀W₀@r²SCAN quasiparticle energies with their ground state (34 atoms, 9 k-points, 1,059 bands, 100 eV screening cutoff): 48 s on 16 vCPUs (AMD EPYC).", "G₀W₀@r²SCAN quasiparticle energies with their ground state (34 atoms, 16 k-points, 1,059 bands, 100 eV screening cutoff): 1.7 min on 60 vCPUs (Intel Xeon).", "r²SCAN single point with band energies (34 atoms, 30 k-points, bands at 7 k-points): 9 s on 16 vCPUs (AMD EPYC).", "r²SCAN single point with band energies (34 atoms, 30 k-points, bands at 2 k-points): 35 s on 4 vCPUs (Intel Xeon).", "G₀W₀@r²SCAN quasiparticle energies without the basis correction, with their ground state (34 atoms, 16 k-points, 1,059 bands, 100 eV screening cutoff): 2.7 min on 4 vCPUs (Intel Xeon).", "G₀W₀@r²SCAN quasiparticle energies with the basis correction, with their ground state (34 atoms, 16 k-points, 801 bands, 101 eV screening cutoff): 4.6 min on 4 vCPUs (Intel Xeon).", "G₀W₀@r²SCAN quasiparticle energies with the basis correction and off-diagonal terms, with their ground state (34 atoms, 16 k-points, 801 bands, 101 eV screening cutoff): 6.9 min on 4 vCPUs (Intel Xeon).", "r²SCAN+SOC single point with band energies (34 atoms, 30 k-points, with a search for the band edges over many further k-points): 48 s on 16 vCPUs (AMD EPYC).", "Together these used 3.2 vCPU-hours."]}}